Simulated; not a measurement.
{"series": "Responses to fields and strains: ZnO with n Na on cation sites and n Ga on cation sites, in a cell of 48 formula units, stress-free", "what_changes": "the number n", "about": "These values are gathered from the members' own records, and the series may have further members that aren't given here. A pair of members is compared in the methods that have both. The methods disagree on it if two put it in opposite orders, each by more than any stated margin, and it's otherwise too close to tell if one is within that margin. Signs are counted likewise. A percentage is null where the mean size is within the margin. Agreement between methods doesn't show that they're right.", "quantities": [{"quantity": "the wurtzite phase's static permittivity along c", "methods_and_checks": ["DFT, for one domain at 0 K, from structures that the learned potential PET-MAD proposed. Each functional has its own relaxations. Against measurements, the static permittivity of stress-free cells in r²SCAN+rVV10 had errors of +12 to +18% (2 values) in ZnO and its alloys."], "members": [{"member": "n = 0 (Zn48O48)", "r²SCAN+rVV10": 9.52, "r²SCAN": 9.65, "PBEsol": 10.86, "LDA": 10.11, "HSE06": 9.04}, {"member": "n = 2 (Zn44Na2Ga2O48)", "r²SCAN+rVV10": 9.44, "r²SCAN": 9.56, "PBEsol": 10.68, "LDA": 9.98, "HSE06": 9.02}, {"member": "n = 4 (Zn40Na4Ga4O48)", "note": "Its own record lists a doubt. In PBEsol the wurtzite phase's gap is under 0.6 eV, where a functional's error in the gap can weigh heavily on the responses.", "r²SCAN+rVV10": 9.68, "r²SCAN": 9.76, "PBEsol": 10.95, "LDA": 10.34, "HSE06": 9.24}, {"member": "n = 8 (Zn32Na8Ga8O48)", "note": "Its own record lists a doubt. In LDA the wurtzite phase's gap is under 0.6 eV, where a functional's error in the gap can weigh heavily on the responses.", "r²SCAN+rVV10": 9.32, "r²SCAN": 9.44, "LDA": 10.03, "HSE06": 8.98}, {"member": "n = 12 (Zn24Na12Ga12O48)", "note": "Its own record lists a doubt. In r²SCAN+rVV10 and r²SCAN the wurtzite phase's gap is under 0.6 eV, where a functional's error in the gap can weigh heavily on the responses.", "r²SCAN+rVV10": 9.18, "r²SCAN": 9.29, "HSE06": 8.85}], "agreement": {"margin": 0.05, "all methods": {"on_each_member's_sign": {"agree": 5, "disagree": 0}, "on_each_pair's_order": {"agree": 8, "disagree": 0, "too_close_to_tell": 2}}, "r²SCAN against r²SCAN+rVV10": {"on_each_member's_sign": {"agree": 5, "disagree": 0}, "on_each_pair's_order": {"agree": 10, "disagree": 0}, "mean_difference": 0.112, "mean_absolute_difference_as_percent_of_the_mean_size": 1.2, "mean_absolute_difference_in_changes_between_members_as_percent_of_their_mean_size": 9.2}, "HSE06 against r²SCAN+rVV10": {"on_each_member's_sign": {"agree": 5, "disagree": 0}, "on_each_pair's_order": {"agree": 8, "disagree": 0, "too_close_to_tell": 2}, "mean_difference": -0.402, "mean_absolute_difference_as_percent_of_the_mean_size": 4.3, "mean_absolute_difference_in_changes_between_members_as_percent_of_their_mean_size": 33.3}, "LDA against r²SCAN+rVV10": {"on_each_member's_sign": {"agree": 4, "disagree": 0}, "on_each_pair's_order": {"agree": 5, "disagree": 0, "too_close_to_tell": 1}, "mean_difference": 0.625, "mean_absolute_difference_as_percent_of_the_mean_size": 6.6, "mean_absolute_difference_in_changes_between_members_as_percent_of_their_mean_size": 50.0}, "PBEsol against r²SCAN+rVV10": {"on_each_member's_sign": {"agree": 3, "disagree": 0}, "on_each_pair's_order": {"agree": 3, "disagree": 0}, "mean_difference": 1.28, "mean_absolute_difference_as_percent_of_the_mean_size": 13.4, "mean_absolute_difference_in_changes_between_members_as_percent_of_their_mean_size": 41.7}}}, {"quantity": "the wurtzite phase's e33, in C/m²", "methods_and_checks": ["DFT, for one domain at 0 K, from structures that the learned potential PET-MAD proposed. Each functional has its own relaxations. Against measurements, the constants e of stress-free cells in r²SCAN+rVV10 had errors of +9 to +43% (3 values) in ZnO and its alloys."], "members": [{"member": "n = 0 (Zn48O48)", "r²SCAN+rVV10": 1.33, "r²SCAN": 1.26, "PBEsol": 1.25, "LDA": 1.32, "HSE06": 1.16}, {"member": "n = 2 (Zn44Na2Ga2O48)", "r²SCAN+rVV10": 1.31, "r²SCAN": 1.24, "PBEsol": 1.22, "LDA": 1.29, "HSE06": 1.14}, {"member": "n = 4 (Zn40Na4Ga4O48)", "note": "Its own record lists a doubt. In PBEsol the wurtzite phase's gap is under 0.6 eV, where a functional's error in the gap can weigh heavily on the responses.", "r²SCAN+rVV10": 1.35, "r²SCAN": 1.26, "PBEsol": 1.26, "LDA": 1.38, "HSE06": 1.13}, {"member": "n = 8 (Zn32Na8Ga8O48)", "note": "Its own record lists a doubt. In LDA the wurtzite phase's gap is under 0.6 eV, where a functional's error in the gap can weigh heavily on the responses.", "r²SCAN+rVV10": 1.22, "r²SCAN": 1.13, "LDA": 1.2, "HSE06": 0.99}, {"member": "n = 12 (Zn24Na12Ga12O48)", "note": "Its own record lists a doubt. In r²SCAN+rVV10 and r²SCAN the wurtzite phase's gap is under 0.6 eV, where a functional's error in the gap can weigh heavily on the responses.", "r²SCAN+rVV10": 1.24, "r²SCAN": 1.19, "HSE06": 1.13}], "agreement": {"margin": 0.015, "all methods": {"on_each_member's_sign": {"agree": 5, "disagree": 0}, "on_each_pair's_order": {"agree": 6, "disagree": 1, "too_close_to_tell": 3}}, "r²SCAN against r²SCAN+rVV10": {"on_each_member's_sign": {"agree": 5, "disagree": 0}, "on_each_pair's_order": {"agree": 9, "disagree": 0, "too_close_to_tell": 1}, "mean_difference": -0.074, "mean_absolute_difference_as_percent_of_the_mean_size": 5.7, "mean_absolute_difference_in_changes_between_members_as_percent_of_their_mean_size": 28.6}, "HSE06 against r²SCAN+rVV10": {"on_each_member's_sign": {"agree": 5, "disagree": 0}, "on_each_pair's_order": {"agree": 6, "disagree": 1, "too_close_to_tell": 3}, "mean_difference": -0.18, "mean_absolute_difference_as_percent_of_the_mean_size": 14.0, "mean_absolute_difference_in_changes_between_members_as_percent_of_their_mean_size": 82.9}, "LDA against r²SCAN+rVV10": {"on_each_member's_sign": {"agree": 4, "disagree": 0}, "on_each_pair's_order": {"agree": 6, "disagree": 0}, "mean_difference": -0.005, "mean_absolute_difference_as_percent_of_the_mean_size": 1.5, "mean_absolute_difference_in_changes_between_members_as_percent_of_their_mean_size": 39.0}, "PBEsol against r²SCAN+rVV10": {"on_each_member's_sign": {"agree": 3, "disagree": 0}, "on_each_pair's_order": {"agree": 2, "disagree": 0, "too_close_to_tell": 1}, "mean_difference": -0.0867, "mean_absolute_difference_as_percent_of_the_mean_size": 6.5, "mean_absolute_difference_in_changes_between_members_as_percent_of_their_mean_size": 25.0}}}, {"quantity": "the wurtzite phase's d33 with its plane clamped, in pm/V", "methods_and_checks": ["DFT, for one domain at 0 K, from structures that the learned potential PET-MAD proposed. Each functional has its own relaxations. Against measurements, the constants d of stress-free cells in r²SCAN+rVV10 had errors of +71 to +122% (2 values) in ZnO and its alloys."], "members": [{"member": "n = 0 (Zn48O48)", "r²SCAN+rVV10": 5.95, "r²SCAN": 5.71, "PBEsol": 5.75, "LDA": 5.51, "HSE06": 5.3}, {"member": "n = 2 (Zn44Na2Ga2O48)", "r²SCAN+rVV10": 6.2, "r²SCAN": 5.93, "PBEsol": 5.97, "LDA": 5.75, "HSE06": 5.5}, {"member": "n = 4 (Zn40Na4Ga4O48)", "note": "Its own record lists a doubt. In PBEsol the wurtzite phase's gap is under 0.6 eV, where a functional's error in the gap can weigh heavily on the responses.", "r²SCAN+rVV10": 7.24, "r²SCAN": 6.78, "PBEsol": 6.97, "LDA": 6.98, "HSE06": 6.1}, {"member": "n = 8 (Zn32Na8Ga8O48)", "note": "Its own record lists a doubt. In LDA the wurtzite phase's gap is under 0.6 eV, where a functional's error in the gap can weigh heavily on the responses.", "r²SCAN+rVV10": 7.34, "r²SCAN": 6.86, "LDA": 6.81, "HSE06": 6.08}, {"member": "n = 12 (Zn24Na12Ga12O48)", "note": "Its own record lists a doubt. In r²SCAN+rVV10 and r²SCAN the wurtzite phase's gap is under 0.6 eV, where a functional's error in the gap can weigh heavily on the responses.", "r²SCAN+rVV10": 8.14, "r²SCAN": 7.82, "HSE06": 7.44}], "agreement": {"margin": 0.05, "all methods": {"on_each_member's_sign": {"agree": 5, "disagree": 0}, "on_each_pair's_order": {"agree": 9, "disagree": 1}}, "r²SCAN against r²SCAN+rVV10": {"on_each_member's_sign": {"agree": 5, "disagree": 0}, "on_each_pair's_order": {"agree": 10, "disagree": 0}, "mean_difference": -0.354, "mean_absolute_difference_as_percent_of_the_mean_size": 5.1, "mean_absolute_difference_in_changes_between_members_as_percent_of_their_mean_size": 12.1}, "HSE06 against r²SCAN+rVV10": {"on_each_member's_sign": {"agree": 5, "disagree": 0}, "on_each_pair's_order": {"agree": 9, "disagree": 0, "too_close_to_tell": 1}, "mean_difference": -0.89, "mean_absolute_difference_as_percent_of_the_mean_size": 12.8, "mean_absolute_difference_in_changes_between_members_as_percent_of_their_mean_size": 30.1}, "LDA against r²SCAN+rVV10": {"on_each_member's_sign": {"agree": 4, "disagree": 0}, "on_each_pair's_order": {"agree": 5, "disagree": 1}, "mean_difference": -0.42, "mean_absolute_difference_as_percent_of_the_mean_size": 6.3, "mean_absolute_difference_in_changes_between_members_as_percent_of_their_mean_size": 15.7}, "PBEsol against r²SCAN+rVV10": {"on_each_member's_sign": {"agree": 3, "disagree": 0}, "on_each_pair's_order": {"agree": 3, "disagree": 0}, "mean_difference": -0.233, "mean_absolute_difference_as_percent_of_the_mean_size": 3.6, "mean_absolute_difference_in_changes_between_members_as_percent_of_their_mean_size": 5.4}}}, {"quantity": "the wurtzite phase's thickness coupling kt², in %", "methods_and_checks": ["DFT, for one domain at 0 K, from structures that the learned potential PET-MAD proposed. Each functional has its own relaxations. This quantity wasn't checked against measurements in ZnO."], "members": [{"member": "n = 0 (Zn48O48)", "r²SCAN+rVV10": 8.6, "r²SCAN": 7.8, "PBEsol": 6.9, "LDA": 7.5, "HSE06": 7.1}, {"member": "n = 2 (Zn44Na2Ga2O48)", "r²SCAN+rVV10": 8.8, "r²SCAN": 8.0, "PBEsol": 7.1, "LDA": 7.8, "HSE06": 7.3}, {"member": "n = 4 (Zn40Na4Ga4O48)", "note": "Its own record lists a doubt. In PBEsol the wurtzite phase's gap is under 0.6 eV, where a functional's error in the gap can weigh heavily on the responses.", "r²SCAN+rVV10": 10.3, "r²SCAN": 9.0, "PBEsol": 8.3, "LDA": 9.5, "HSE06": 7.8}, {"member": "n = 8 (Zn32Na8Ga8O48)", "note": "Its own record lists a doubt. In LDA the wurtzite phase's gap is under 0.6 eV, where a functional's error in the gap can weigh heavily on the responses.", "r²SCAN+rVV10": 9.8, "r²SCAN": 8.5, "LDA": 8.5, "HSE06": 7.0}, {"member": "n = 12 (Zn24Na12Ga12O48)", "note": "Its own record lists a doubt. In r²SCAN+rVV10 and r²SCAN the wurtzite phase's gap is under 0.6 eV, where a functional's error in the gap can weigh heavily on the responses.", "r²SCAN+rVV10": 11.1, "r²SCAN": 10.2, "HSE06": 9.7}], "agreement": {"margin": 0.15, "all methods": {"on_each_member's_sign": {"agree": 5, "disagree": 0}, "on_each_pair's_order": {"agree": 8, "disagree": 1, "too_close_to_tell": 1}}, "r²SCAN against r²SCAN+rVV10": {"on_each_member's_sign": {"agree": 5, "disagree": 0}, "on_each_pair's_order": {"agree": 10, "disagree": 0}, "mean_difference": -1.02, "mean_absolute_difference_as_percent_of_the_mean_size": 10.5, "mean_absolute_difference_in_changes_between_members_as_percent_of_their_mean_size": 23.1}, "HSE06 against r²SCAN+rVV10": {"on_each_member's_sign": {"agree": 5, "disagree": 0}, "on_each_pair's_order": {"agree": 8, "disagree": 1, "too_close_to_tell": 1}, "mean_difference": -1.94, "mean_absolute_difference_as_percent_of_the_mean_size": 20.0, "mean_absolute_difference_in_changes_between_members_as_percent_of_their_mean_size": 58.5}, "LDA against r²SCAN+rVV10": {"on_each_member's_sign": {"agree": 4, "disagree": 0}, "on_each_pair's_order": {"agree": 6, "disagree": 0}, "mean_difference": -1.05, "mean_absolute_difference_as_percent_of_the_mean_size": 11.2, "mean_absolute_difference_in_changes_between_members_as_percent_of_their_mean_size": 26.2}, "PBEsol against r²SCAN+rVV10": {"on_each_member's_sign": {"agree": 3, "disagree": 0}, "on_each_pair's_order": {"agree": 3, "disagree": 0}, "mean_difference": -1.8, "mean_absolute_difference_as_percent_of_the_mean_size": 19.5, "mean_absolute_difference_in_changes_between_members_as_percent_of_their_mean_size": 17.6}}}, {"quantity": "the wurtzite phase's C33, in GPa", "methods_and_checks": ["DFT, for one domain at 0 K, from structures that the learned potential PET-MAD proposed. Each functional has its own relaxations. Against measurements, the stiffness of stress-free cells in r²SCAN+rVV10 had errors of −19 to +14% (5 values) in ZnO and its alloys."], "members": [{"member": "n = 0 (Zn48O48)", "r²SCAN+rVV10": 223.0, "r²SCAN": 221.0, "PBEsol": 217.0, "LDA": 239.0, "HSE06": 219.0}, {"member": "n = 2 (Zn44Na2Ga2O48)", "r²SCAN+rVV10": 211.0, "r²SCAN": 209.0, "PBEsol": 204.0, "LDA": 225.0, "HSE06": 207.0}, {"member": "n = 4 (Zn40Na4Ga4O48)", "note": "Its own record lists a doubt. In PBEsol the wurtzite phase's gap is under 0.6 eV, where a functional's error in the gap can weigh heavily on the responses.", "r²SCAN+rVV10": 187.0, "r²SCAN": 186.0, "PBEsol": 181.0, "LDA": 198.0, "HSE06": 185.0}, {"member": "n = 8 (Zn32Na8Ga8O48)", "note": "Its own record lists a doubt. In LDA the wurtzite phase's gap is under 0.6 eV, where a functional's error in the gap can weigh heavily on the responses.", "r²SCAN+rVV10": 166.0, "r²SCAN": 164.0, "LDA": 177.0, "HSE06": 162.0}, {"member": "n = 12 (Zn24Na12Ga12O48)", "note": "Its own record lists a doubt. In r²SCAN+rVV10 and r²SCAN the wurtzite phase's gap is under 0.6 eV, where a functional's error in the gap can weigh heavily on the responses.", "r²SCAN+rVV10": 153.0, "r²SCAN": 152.0, "HSE06": 151.0}], "agreement": {"margin": 1.5, "all methods": {"on_each_member's_sign": {"agree": 5, "disagree": 0}, "on_each_pair's_order": {"agree": 10, "disagree": 0}}, "r²SCAN against r²SCAN+rVV10": {"on_each_member's_sign": {"agree": 5, "disagree": 0}, "on_each_pair's_order": {"agree": 10, "disagree": 0}, "mean_difference": -1.6, "mean_absolute_difference_as_percent_of_the_mean_size": 0.9, "mean_absolute_difference_in_changes_between_members_as_percent_of_their_mean_size": 1.6}, "HSE06 against r²SCAN+rVV10": {"on_each_member's_sign": {"agree": 5, "disagree": 0}, "on_each_pair's_order": {"agree": 10, "disagree": 0}, "mean_difference": -3.2, "mean_absolute_difference_as_percent_of_the_mean_size": 1.7, "mean_absolute_difference_in_changes_between_members_as_percent_of_their_mean_size": 3.2}, "LDA against r²SCAN+rVV10": {"on_each_member's_sign": {"agree": 4, "disagree": 0}, "on_each_pair's_order": {"agree": 6, "disagree": 0}, "mean_difference": 13.0, "mean_absolute_difference_as_percent_of_the_mean_size": 6.6, "mean_absolute_difference_in_changes_between_members_as_percent_of_their_mean_size": 9.2}, "PBEsol against r²SCAN+rVV10": {"on_each_member's_sign": {"agree": 3, "disagree": 0}, "on_each_pair's_order": {"agree": 3, "disagree": 0}, "mean_difference": -6.33, "mean_absolute_difference_as_percent_of_the_mean_size": 3.1, "mean_absolute_difference_in_changes_between_members_as_percent_of_their_mean_size": 2.8}}}]}